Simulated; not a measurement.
{"formula": "MnNi2Cu", "space_group": "P4/mmm", "property": "relaxed structure and formation energy", "method": {"name": "r²SCAN", "program": "our DFT code", "known_error": "On magnetic metals in our tests, it missed measured formation enthalpies by 0.08 eV per atom and volumes by 2% on average. Its competing phases and elements may have used any of our builds. Put on one zero, their energies agreed within 0.13 meV per atom in nine of ten, but about one magnetic run in fifty ended in another state."}, "notes": ["A learned potential took the relaxation's first steps, and DFT finished it. No distortion of lower symmetry was looked for, except any that an order of spins or orbitals brings, so the crystal may be unstable against one.", "The hull is built from a list of measured and predicted phases of these elements, in the same method. Most of those were relaxed by a learned potential and then loosely by DFT, which in a few left the potential's cell as it was.", "In our tests the cohesive energies of 22 transition metals missed by 0.4 eV per atom on average, and a compound carries its elements' errors in proportion.", "The states at the Fermi level are averaged over about 0.1 eV.", "The formation energy is relative to antiferromagnetic δ-Mn (lower in r²SCAN than its usual form), ferromagnetic fcc Ni and fcc Cu.", "r²SCAN can give a metal moments that are too large, or that the real one lacks, and can choose the wrong order."], "values": {"formation_energy_eV_per_atom": -0.133, "energy_above_hull_meV_per_atom": 41, "cohesive_energy_eV_per_atom": 4.24, "band_gap_eV": 0.0, "states_at_fermi_level_per_eV_per_atom": 0.72, "unenhanced_sommerfeld_coefficient_mJ_per_K2_per_mol_of_atoms": 1.69, "density_g_per_cm3": 8.56, "volume_Å3_per_atom": 11.43, "magnetic_order": "ferromagnetic", "kind_of_order_is_decided_in_this_method": true, "net_moment_μB_per_formula_unit": 4.77, "dimensions_of_bonding": 3, "is_polar": false, "nearest_neighbours_Å": {"Mn–Ni": 2.51, "Ni–Cu": 2.51}, "neighbours": {"Mn": "8 Ni at 2.51 Å and 4 Cu at 2.57 Å [cuboctahedron]", "Ni": "4 Mn at 2.51 Å, 4 Cu at 2.51 Å and 4 Ni at 2.57 Å [cuboctahedron]", "Cu": "8 Ni at 2.51 Å and 4 Mn at 2.57 Å [cuboctahedron]"}, "shortest_distances_of_other_pairs_Å": {"Mn–Mn": 3.47, "Cu–Cu": 3.47}, "lowest_mixture_of_other_formulas": [{"formula": "MnNi3", "space_group": "Pm-3m", "share_of_atoms": 0.5, "formation_energy_eV_per_atom": -0.203, "structure_is_from": "the Materials Project"}, {"formula": "MnNi", "space_group": "Pm-3m", "share_of_atoms": 0.25, "formation_energy_eV_per_atom": -0.292, "structure_is_from": "the Materials Project"}, {"formula": "Cu", "share_of_atoms": 0.25}], "energy_above_that_mixture_meV_per_atom": 41}, "structure": {"cell": {"a": 3.633, "c": 3.465}, "sites": [["Mn", "1a", 0, 0, 0], ["Ni", "2e", 0, 0.5, 0.5], ["Cu", "1c", 0.5, 0.5, 0]], "relaxed_in": "r²SCAN", "before_relaxation": {"source": "a calculated one from the Alexandria database", "space_group": "P4/mmm", "cell": {"a": 3.659, "c": 3.483}, "sites": [["Mn", "1a", 0, 0, 0], ["Ni", "2e", 0, 0.5, 0.5], ["Cu", "1c", 0.5, 0.5, 0]]}}, "repeats": [{"of": "relaxation and ground state", "report": ["VASP relaxed MnNi₂Cu again in r²SCAN, from our DFT code's structure but with its own starting spins, with VASP's own PAW files and energies of the elements. Our DFT code's values are in brackets.", "It has space group P4/mmm, with a = 3.633 Å (3.633 Å), c = 3.463 Å (3.465 Å).", "Formation energy: −0.130 eV per atom (−0.133).", "Volume: 11.43 Å³ per atom (11.43).", "Gap: 0.00 eV (0.00).", "Net moment: 4.82 μB per formula unit (4.77).", "Largest site moment: 3.65 μB (3.64).", "Magnetism: ferromagnetic, with a net moment of 4.82 μB per formula unit (μ₀M = 1.230 T). The moments within atomic spheres, whose radii are about 0.4 of each atom's shortest bond and so grow with it, are Mn 3.65, Ni 0.59, Cu 0.08 μB.", "This is the lowest state found from eight collinear starts. On the structure relaxed from parallel spins, rougher runs with fewer k-points give the states these energies in meV per Mn or Ni atom, by the share of Mn–Mn pairs that are opposed: parallel, 0; none at 3.46 Å and 1/4 at 3.64 Å, +28; none at 3.46 Å and half at 3.64 Å, +52; all at 3.46 Å and half at 3.64 Å, +62. With each relaxed and with the full k-points, the best other state of short period (none at 3.46 Å and half at 3.64 Å) lies 51 meV per Mn or Ni atom higher. An order that turns over less often, as with two layers up and two down, or unevenly, as with one spin in four, lies closer to parallel spins, at +28 meV per Mn or Ni atom in the rougher runs, but isn't counted as the best other state. The list leaves out further states, from +77 up."], "run_times": {"this_calculation": ["The learned potential PET-OMat, finite-difference Hessian to precondition DFT's relaxation, 3 runs: from 9 s (4 atoms) to 11 s (8 atoms) on 4 vCPUs (AMD EPYC), summing to 29 s."]}}], "notes_on_the_results": {"notes": ["Another structure of this formula, one built by analogy with a form of MnPd₂Cu, in space group Fm-3m, lies 31 meV per atom above the crystal.", "The relaxed crystal is itself among the listed phases, one from Alexandria."]}, "run_times": {"relaxation_and_ground_state": ["The learned potential PET-OMat, first guess at the structure, which DFT may not use (4 atoms): 6 s on 4 vCPUs (AMD EPYC).", "Our DFT code, r²SCAN single point, 10 runs (spin-polarised): from 7 s (4 atoms, 200 k-points) to 19 s (8 atoms, 504 k-points, light settings) on 4 vCPUs (AMD EPYC), summing to 2.1 min.", "Our DFT code, r²SCAN single point, 2 runs (spin-polarised): 15 s (8 atoms, 968 k-points) and 18 s (16 atoms, 256 k-points, light settings) on 16 vCPUs (AMD EPYC).", "Our DFT code, r²SCAN relaxation (4 atoms, 784 k-points, spin-polarised, 6 steps): 17 s on 4 vCPUs (AMD EPYC).", "Our DFT code, r²SCAN relaxation, 3 runs (spin-polarised): from 20 s (4 atoms, 4,394 k-points, 6 steps) to 25 s (8 atoms, 432 k-points, 8 steps) on 16 vCPUs (AMD EPYC), summing to 66 s.", "Our DFT code, r²SCAN single point with band energies (4 atoms, 4,394 k-points, bands at 398 k-points, spin-polarised): 16 s on 16 vCPUs (AMD EPYC).", "Together these used 40 vCPU-minutes."]}}